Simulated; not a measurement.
{"formula": "SrZr2F11", "space_group": "Ibam", "property": "orbital make-up of the electronic states", "method": {"name": "r²SCAN, with Löwdin's projections of the states", "program": "our DFT code", "known_error": "In our tests on 61 crystals, our DFT code and VASP agreed within 0.05 eV on a centre and 1 point on a share nine times in ten, but another choice of orbitals often changes a share by 10 to 60% of itself, and typically moves a centre by 0.1 eV, or by 0.3 for an early metal's d and 0.7 for a metal's p."}, "notes": ["Our DFT code projects the states on free atoms' orbitals, made orthogonal by Löwdin's method, and our own script averages over energy, so counts and shares are approximate.", "A shell's centre is the mean energy of the middle 80% of its filled states, over all its element's atoms, and its marks are the means around their 10% and 90% points. Its count includes its share of the bonds, so a formally empty shell has one too.", "What a shell has below the lowest energy that is counted, as in the 2s bands of N, O and F, is left out, so its count can be short.", "Energies are from the Fermi level, and states are counted down to −12 eV. A shell may have gaps between its marks, so its centre is a mean and needn't be a level. Weight in a distant band can pull a mark far out, and the centre too.", "Densities of states are of both spins, and are converged to about 5%, except beside narrow peaks and in dips. Those at the Fermi level are averaged over about 0.1 eV, so beside a steep edge they take in its tail.", "Most metals' empty p shells aren't projected on, so their neighbours' counts and shares take in part of that weight.", "The empty d shell of Sr is projected on for the shares, and not for the counts.", "The d shell of Sr is wide enough to take in part of the neighbours' states, so its weight at the Fermi level can be too high.", "The remaining notes are on the crystal's structure and ground state.", "r²SCAN can give a metal moments that are too large, or that the real one lacks, and can choose the wrong order."], "caution": "The crystal's structure or ground state is in some doubt; see the notes after the results.", "structure": {"cell": {"a": 7.865, "b": 10.337, "c": 11.238}, "sites": [["Sr", "4a", 0, 0, 0.25], ["Zr", "8j", 0.1334, 0.3224, 0], ["F", "4d", 0.5, 0, 0], ["F", "8j", 0.1292, 0.7182, 0], ["F", "16k", 0.1036, 0.1874, 0.13], ["F", "16k", 0.241, 0.0813, 0.3728]], "relaxed_in": "r²SCAN", "starting_structure": "a calculated one from the Alexandria database"}, "values": {"filled_shells": {"Zr 4d": {"electrons_per_atom": 1.4, "centre_eV": -2.7, "lower_mark_eV": -3.7, "upper_mark_eV": -1.5}, "F 2p": {"electrons_per_atom": 5.5, "centre_eV": -1.44, "lower_mark_eV": -3.0, "upper_mark_eV": -0.4}}, "states_at_the_fermi_level_per_eV_per_atom": 0.73, "mean_states_per_eV_per_atom_in_ranges_from_the_fermi_level": {"−1.5 to 0 eV": 1.69, "−0.3 to 0 eV": 1.04, "0 to 0.3 eV": 0.22, "0 to 1.5 eV": 0.045}, "shares_at_the_fermi_level_percent": {"F 2p": 99}, "states_at_the_fermi_level_per_eV_per_atom_of_its_element": {"Sr 4d": 0.019, "Zr 4d": 0.009, "F 2p": 0.92}}, "ground_state": {"method": "r²SCAN", "program": "our DFT code", "energy_above_hull_meV_per_atom": 96, "magnetic_order": "ferromagnetic", "kind_of_order_is_decided_in_this_method": false}, "notes_on_the_results": {"notes": ["Within 1.5 eV of the Fermi level the density of states, per eV and atom and averaged over about 0.1 eV, is highest (2.39) at −0.60 eV. It stays above half of that from −1.73 to −0.23 eV, which reaches beyond those 1.5 eV. Within 1.5 eV of the Fermi level it is lowest (0.000) at the upper end of that range.", "The remaining notes are on the crystal's structure and ground state.", "The magnetic order is undecided, since a rougher run with opposed spins, which are slight within the atomic spheres, ended near or below parallel spins and wasn't followed up.", "The ground state's Fermi level lies about 0.1 eV below a gap of about 6.7 eV, with 2 holes between them for every 28 atoms. The crystal's carriers and moments are those of holes in its anions' p bands. A functional without exact exchange spreads such holes too far, and so can a hybrid on the same symmetric structure. A real crystal would probably trap them, on single anions or in bonds between two, and not be a magnetic metal."]}, "run_times": {"this_property": ["Our DFT code, r²SCAN single point with density of states, 2 runs (28 atoms, 6×6×6 k-mesh, 10×10×10 k-mesh for the density of states, spin-polarised): 3.2 to 3.3 min each on 16 vCPUs (AMD EPYC).", "Of these, the runs added for the analysis of the shells (methods run: r²SCAN) used 53 vCPU-minutes.", "Of these, the runs added for the analysis of the Fermi level (methods run: r²SCAN) used 51 vCPU-minutes.", "A calculation may also rest on runs that weren't added for it."]}}